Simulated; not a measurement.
{"formula": "Cd2ScSbO6", "space_group": "R3", "property": "electric field gradients and quadrupole couplings", "method": {"name": "r²SCAN", "program": "dft", "known_error": "In our tests on 74 crystals, 83 quadrupole couplings of various elements lay typically 10% from the measured ones, and within 25% four times in five, though small ones can be far off."}, "notes": ["The gradients are for atoms at rest. Vzz is the tensor's principal value of largest size. A coupling is the size of eQVzz/h, for the isotope's tabulated quadrupole moment Q (Stone, IAEA, INDC(NDS)-0833, 2021). A site's number counts its element's sites in the structure's order.", "Spin–orbit coupling is left out, which can move the gradients at and beside Sb. In our tests it moved some heavy elements' by next to nothing, and Bi's in Bi₂Se₃ by over half.", "The remaining notes are on the crystal's structure and ground state.", "The gap in r²SCAN is typically 20 to 30% too narrow, by our tests."], "structure": {"cell": {"a": 5.494, "c": 13.991}, "sites": [["Cd", "3a", 0, 0, 0], ["Cd", "3a", 0, 0, 0.4973], ["Sc", "3a", 0, 0, 0.23], ["Sb", "3a", 0, 0, 0.7271], ["O", "9b", 0.0025, 0.3987, 0.4691], ["O", "9b", 0.0735, 0.7191, 0.3065]], "relaxed_in": "r²SCAN", "starting_structure": "a calculated one from the Alexandria database"}, "values": {"sites": {"Cd1": {"Vzz_1e21_V_per_m2": 12.9, "asymmetry": 0.0}, "Cd2": {"Vzz_1e21_V_per_m2": 11.5, "asymmetry": 0.0}, "Sc": {"Vzz_1e21_V_per_m2": 0.33, "asymmetry": 0.0, "isotope": "45Sc", "quadrupole_coupling_size_MHz": 1.75, "highest_NQR_line_MHz": 0.374}, "Sb": {"Vzz_1e21_V_per_m2": 0.38, "asymmetry": 0.0, "Vzz_axis": "along c", "isotope": "121Sb", "quadrupole_coupling_size_MHz": 5.03, "highest_NQR_line_MHz": 1.51}, "O1": {"Vzz_1e21_V_per_m2": 7.47, "asymmetry": 0.53, "isotope": "17O", "quadrupole_coupling_size_MHz": 4.62, "highest_NQR_line_MHz": 1.32}, "O2": {"Vzz_1e21_V_per_m2": 6.15, "asymmetry": 0.65, "isotope": "17O", "quadrupole_coupling_size_MHz": 3.81, "highest_NQR_line_MHz": 1.07}}}, "ground_state": {"method": "r²SCAN", "program": "dft", "energy_above_hull_meV_per_atom": 0, "magnetic_order": "none"}, "notes_on_the_results": {"notes": ["By Löwdin's projections, Sb's p orbital along the axis of Vzz holds 0.62 electrons, and the two across it 0.61 each on average. These counts move charge from anions to cations, so they compare only between sites with like neighbours, and to about 0.03 electron. In our tests an imbalance of under 0.2 electron followed the gradient poorly."]}, "run_times": {"this_property": ["r²SCAN single point with electric field gradients (10 atoms, 7×7×7 k-mesh): 14 s on 4 vCPUs (Intel Xeon).", "r²SCAN single point (10 atoms, 7×7×7 k-mesh): 25 s on 4 vCPUs (Intel Xeon).", "Together these used 2.6 vCPU-minutes."]}}